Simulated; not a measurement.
{"formula": "SmTbS3", "space_group": "Pnma", "property": "relaxed structure and formation energy", "method": {"name": "r²SCAN", "program": "our DFT code", "known_error": "On compounds of trivalent lanthanides with 4f in the core in our tests, it missed measured volumes by 1.5% and five formation enthalpies by 0.1 eV per atom on average. Its competing phases and elements may have used any of our builds. Put on one zero, their energies agreed within 0.13 meV per atom in nine of ten, but about one magnetic run in fifty ended in another state."}, "notes": ["A learned potential took the relaxation's first steps, and DFT finished it. No distortion of lower symmetry was looked for, except any that an order of spins or orbitals brings, so the crystal may be unstable against one.", "The hull is built from a list of measured and predicted phases of these elements, in the same method. Most of those were relaxed by a learned potential and then loosely by DFT, which in a few left the potential's cell as it was.", "A label such as S1 counts that element's sites, in the structure's order.", "Our list of phases has no other structure of this formula, so none was compared.", "Sm and Tb are calculated as trivalent, with their 4f electrons held in the core, so those moments and levels are left out. Their PAW files are pslibrary's, regenerated with an added f projector that was set by agreement with VASP.", "Holding 4f in the core leaves false steps in formation energy from one lanthanide to the next. The energy above the hull mostly cancels these steps. A frozen 4f shell overstates the lanthanides' contraction. In our r²SCAN tests against measured cells, insulators' volumes were typically 2% too large with Pr or Nd and 1 to 2% too small with Dy to Tm, against 0.5% too large with Y, La or Lu. Sm's empty 4f level may really lie below the conduction band, and narrow the gap."], "values": {"formation_energy_eV_per_atom": -2.414, "energy_above_hull_meV_per_atom": 0, "band_gap_eV": 1.05, "gap_is_direct": true, "least_direct_gap_eV": 1.05, "density_g_per_cm3": 6.02, "volume_Å3_per_atom": 22.35, "magnetic_order_without_4f_moments": "none", "dimensions_of_bonding": 3, "is_polar": false, "nearest_neighbours_Å": {"Tb–S": 2.74, "Sm–S": 2.79}, "neighbours": {"Sm": "8 S at 2.79 to 3.09 Å", "Tb": "7 S at 2.74 to 2.92 Å", "S1": "3 Tb (2 at 2.74 and 1 at 2.92 Å) and 2 Sm at 3.08 and 3.09 Å", "S2": "4 Sm (2 at 2.79 and 2 at 2.93 Å) and 1 Tb at 2.81 Å", "S3": "3 Tb (2 at 2.79 and 1 at 2.91 Å) and 2 Sm at 2.90 Å"}, "shortest_distances_of_other_pairs_Å": {"Sm–Tb": 3.88, "Sm–Sm": 3.95, "Tb–Tb": 3.95}, "lowest_mixture_of_other_formulas": [{"formula": "SmTb3S6", "space_group": "P2_1/m", "share_of_atoms": 0.667, "formation_energy_eV_per_atom": -2.412, "structure_is_by_analogy": true}, {"formula": "Sm2S3", "space_group": "Pnma", "share_of_atoms": 0.333, "formation_energy_eV_per_atom": -2.403, "structure_is_from": "the Materials Project"}], "energy_above_that_mixture_meV_per_atom": -5}, "structure": {"cell": {"a": 7.369, "b": 3.954, "c": 15.342}, "sites": [["Sm", "4c", 0.1427, 0.25, 0.2028], ["Tb", "4c", 0.2671, 0.25, 0.9567], ["S", "4c", 0.0109, 0.25, 0.3935], ["S", "4c", 0.1493, 0.25, 0.7828], ["S", "4c", 0.3752, 0.25, 0.5651]], "relaxed_in": "r²SCAN", "before_relaxation": {"source": "a calculated one from the Alexandria database", "space_group": "Pnma", "cell": {"a": 7.382, "b": 3.965, "c": 15.364}, "sites": [["Sm", "4c", 0.1429, 0.25, 0.203], ["Tb", "4c", 0.2671, 0.25, 0.9568], ["S", "4c", 0.0107, 0.25, 0.3933], ["S", "4c", 0.1486, 0.25, 0.7829], ["S", "4c", 0.3756, 0.25, 0.5652]]}}, "notes_on_the_results": {"notes": ["Through its 8 S, Sm shares faces with 4 Sm and 1 Tb, edges with 4 Tb, and corners with 4 Sm and 5 Tb. Through its 7 S, Tb shares a face with 1 Sm, edges with 4 Sm and 6 Tb, and corners with 5 Sm.", "The formation energy is relative to rhombohedral Sm, hcp Tb (taken without spin, though weak 5d moments would lower that metal by about 20 meV per atom in r²SCAN with 4f frozen) and orthorhombic S₈.", "The relaxed crystal is itself among the listed phases, one from Alexandria.", "No moments survive from a start with parallel spins.", "The band gap is direct, at Γ. The valence bands are as high at a point near k = (0.41, 0, 0), to within 0.01 eV. Here k is in the reciprocal axes of the conventional cell.", "At its size, the gap in r²SCAN is typically 20 to 40% too narrow, by our tests, and can be under half the real one."]}, "run_times": {"relaxation_and_ground_state": ["The learned potential PET-OMat, first guess at the structure, which DFT may not use (20 atoms): 14 s on 4 vCPUs (AMD EPYC).", "Our DFT code, r²SCAN single point, 2 runs (20 atoms): 40 s (100 k-points) and 59 s (24 k-points, spin-polarised) on 4 vCPUs (Intel Xeon).", "Our DFT code, r²SCAN relaxation (20 atoms, 40 k-points, 6 steps): 15 s on 16 vCPUs (Intel Xeon).", "Our DFT code, r²SCAN single point with band energies (20 atoms, 24 k-points, bands at 45 k-points): 12 s on 16 vCPUs (Intel Xeon).", "Our DFT code, r²SCAN single point with band energies, 2 runs (20 atoms, 24 k-points): 22 s (bands at 7 k-points) and 28 s (bands at 15 k-points) on 4 vCPUs (Intel Xeon).", "Together these used 18 vCPU-minutes."]}}